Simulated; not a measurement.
{"material": "ZrVSi on 6H-SiC(000-1)", "family": "contacts to silicon carbide", "design": {"semiconductor": "6H-SiC", "face": "(000-1)", "contact": "ZrVSi"}, "name": "ZrVSi on 6H-SiC(000-1)", "semiconductor": "6H-SiC", "semiconductor_face": "(000-1)", "contact": "ZrVSi", "contact_structure": "relaxed from COD 9008332", "contact_space_group": "P4/nmm", "spin": "none, so any magnetic order is left out", "terminating_element": null, "segregated_element": null, "method": "Periodic cells of alternating semiconductor and contact, each with two interfaces and its own orientation of the contact, which takes the strain. The learned potential PET-MAD chose each cell's endings and arrangement. Our DFT code then relaxed all but the semiconductor's middle in r²SCAN (PAW, 480 eV). A barrier joins r²SCAN's Fermi level to the bulk's HSE06 band edges through the electrostatic potential in that middle, with spin–orbit coupling in the valence edge. It is the named face's, and the interface energy is the mean of that face's and the opposite one's. The interface energy is against the bulk semiconductor and the strained contact, whose strain energy is the learned potential's, at the chemical potentials given, which are in the middle of any range that is left free, and against the pure element for any added atoms. That with no reservoir has each cell at the potentials that favour it least, of those that the two crystals allow. A relaxation has settled once its forces are under 0.12 eV/Å and the next step promises under 0.03 eV, or once they are under 0.35 eV/Å and two steps have gained under 0.03 eV.", "check_against_measurements": {"summary": "This method failed its comparison with measurements on such contacts. Against 8 published barriers of cleanly laid or reacted contacts on bare 6H-SiC, it was 0.39 eV off (root mean square), and 0.18 eV too high on average. Seven more, on oxygen-covered 3C-SiC, were 0.71 eV too low. Over all 15, the difference between two contacts was 0.51 eV off, which is worse than the 0.41 eV of predicting none, and had the right sign in only 12 of 23 pairs that differ by 0.2 eV or more. Most compounds, and interface energies, are unchecked. The calculated gaps are 0.11 to 0.14 eV under the measured ones in Hara's thesis (Kyoto University). So these values are this method's, and aren't known to be a real contact's.", "properties": {}}, "notes": ["with one cell, the barrier is that of the arrangement found, and another search could give a different one", "on this polar face the barrier is rough, as the potential's slope in the semiconductor's middle is followed in a straight line to the face", "every interface is clean and at 0 K; the search lets the outer 3 to 4 Å of each crystal mix, which for a reactive metal can take up most or all of the contact, as that may be only 11 Å thick", "the search is short and can miss the lowest arrangement, and the barriers have no image lowering or band bending", "the k-mesh is shifted to leave out the zone's centre, so states at a band's very edge aren't sampled; a negative barrier means that the Fermi level lies in the band, and its size is rough", "VASP supplied the band edges' small steps from the k-mesh to the true extrema, and the spin–orbit shift", "the search could add or remove outer atoms, so the element that meets the contact needn't be the one that usually ends this face"], "electron_barrier_eV": 1.81, "hole_barrier_eV": 1.1, "hse06_band_gap_eV": 2.91, "interface_energy_J_per_m2": 1.78, "interface_energy_with_no_reservoir_J_per_m2": 2.53, "values_are": "means over the cells", "cells_without_a_result": 0, "barrier_standard_error_eV": 0.27, "barrier_standard_error_is": "from the 0.27 eV by which such a contact's cells usually scatter", "chemical_potentials_against_the_elements_eV": {"Si": -0.36, "C": -0.36, "Zr": -1.04, "V": -1.04}, "cells": [{"contact_face": "(001)", "contact_strains_percent": [2.4, -1.4], "area_angstrom2": 41.0, "formula": "C46Si59V12Zr15", "electron_barrier_eV": 1.81, "hole_barrier_eV": 1.1, "interface_energy_J_per_m2": 1.78, "rough_electron_barrier_at_the_opposite_face_eV": 0.76, "k_mesh": [6, 4, 1], "largest_force_eV_per_angstrom": 0.072, "relaxation_settled": true, "thickest_mixed_layer_angstrom": 0.0, "contact_atoms": 41, "contact_atoms_over_3.6_angstrom_from_the_semiconductors": 29, "structure_from_the_learned_potential": {"lattice_angstrom": [[4.615, 2.664, 0.0], [-6.153, 5.329, 0.0], [0.429, -2.165, 39.834]], "species": ["Zr", "Zr", "Zr", "Zr", "Zr", "Zr", "C", "Si", "Si", "Si", "Si", "Si", "Si", "Si", "C", "C", "C", "C", "C", "Si", "Si", "Si", "Si", "Si", "C", "C", "C", "C", "C", "Si", "Si", "Si", "Si", "Si", "C", "C", "C", "C", "C", "Si", "Si", "Si", "Si", "Si", "C", "C", "C", "C", "C", "Si", "Si", "Si", "Si", "Si", "C", "C", "C", "C", "C", "Si", "Si", "Si", "Si", "Si", "C", "C", "C", "C", "C", "Si", "Si", "Si", "Si", "Si", "C", "C", "C", "C", "C", "Si", "Si", "Si", "Si", "Si", "C", "C", "C", "C", "C", "Si", "Si", "Si", "Si", "Si", "C", "C", "C", "C", "C", "Zr", "Zr", "Zr", "Si", "Si", "Si", "V", "V", "V", "V", "V", "V", "Si", "Si", "Si", "Zr", "Zr", "Zr", "Zr", "Zr", "Zr", "Si", "Si", "Si", "V", "V", "V", "V", "V", "V", "Si", "Si", "Si"], "cartesian_positions_angstrom": [[-0.167, 2.876, -15.077], [-3.758, 3.764, -15.077], [3.43, 1.992, -15.003], [2.293, 4.013, -12.97], [-1.538, 5.328, -12.964], [1.197, 0.702, -12.861], [3.291, 1.912, -12.534], [-0.185, 3.039, -12.435], [-3.622, 3.669, -12.438], [3.142, 1.819, -10.617], [-4.578, 4.391, -10.362], [-0.029, 1.836, -10.364], [1.484, 4.477, -10.347], [-1.537, 4.378, -10.348], [-4.588, 6.235, -9.944], [-1.55, 6.21, -9.832], [3.062, 3.549, -9.827], [-0.001, 3.565, -9.645], [-3.068, 3.549, -9.644], [-4.6, 6.228, -7.94], [-1.544, 6.218, -7.902], [3.072, 3.552, -7.9], [-3.078, 3.551, -7.8], [-0.002, 3.555, -7.8], [-6.14, 5.339, -7.307], [-3.08, 5.35, -7.263], [1.553, 2.653, -7.262], [-0.018, 5.34, -7.222], [-1.539, 2.647, -7.221], [-3.08, 5.341, -5.354], [-1.537, 2.656, -5.334], [-0.007, 5.335, -5.335], [0.006, 0.003, -5.373], [1.547, 2.657, -5.353], [1.535, 0.887, -4.726], [-3.075, 3.559, -4.723], [-1.543, 6.225, -4.724], [3.082, 3.544, -4.724], [0.006, 3.551, -4.722], [1.538, 0.888, -2.831], [-3.077, 3.553, -2.831], [-1.538, 6.217, -2.831], [3.077, 3.553, -2.831], [0.0, 3.553, -2.831], [0.0, 1.776, -2.204], [-4.615, 4.441, -2.204], [-3.077, 7.105, -2.204], [1.538, 4.441, -2.204], [-1.538, 4.441, -2.204], [0.0, 1.776, -0.317], [-4.615, 4.441, -0.317], [-3.077, 7.105, -0.317], [1.538, 4.441, -0.317], [-1.538, 4.441, -0.317], [-3.077, 5.329, 0.307], [-1.538, 2.664, 0.307], [0.0, 5.329, 0.307], [0.0, 0.0, 0.307], [1.538, 2.664, 0.307], [-3.077, 5.329, 2.2], [-1.538, 2.664, 2.2], [0.0, 5.329, 2.2], [0.0, 0.0, 2.2], [1.538, 2.664, 2.2], [0.0, 1.776, 2.831], [-4.615, 4.441, 2.831], [-3.077, 7.105, 2.831], [1.538, 4.441, 2.831], [-1.538, 4.441, 2.831], [0.003, 1.772, 4.724], [-4.619, 4.441, 4.722], [-3.077, 7.099, 4.722], [1.539, 4.439, 4.721], [-1.539, 4.441, 4.724], [1.541, 0.884, 5.356], [-3.082, 3.554, 5.34], [-1.539, 6.217, 5.355], [3.078, 3.544, 5.341], [0.001, 3.551, 5.347], [-3.089, 3.559, 7.229], [3.08, 3.533, 7.229], [-0.002, 3.547, 7.238], [-1.538, 6.226, 7.256], [-4.604, 6.208, 7.257], [-1.56, 2.648, 7.801], [-0.004, 5.328, 7.858], [1.54, 2.657, 7.86], [-3.059, 5.321, 7.879], [0.007, 0.012, 7.879], [-1.607, 2.621, 9.666], [-0.022, 5.275, 9.768], [1.487, 2.669, 9.771], [-3.015, 5.32, 9.812], [0.031, 0.051, 9.813], [-0.09, 3.498, 10.317], [-3.079, 3.515, 10.422], [-4.539, 6.206, 10.429], [3.052, 3.563, 10.426], [-1.509, 6.281, 10.433], [2.721, 2.025, 12.246], [0.052, 6.617, 12.259], [-1.142, 2.864, 12.307], [1.223, 4.228, 13.295], [-2.261, 5.149, 13.337], [0.284, 0.754, 13.336], [3.048, 3.806, 15.005], [-4.049, 5.623, 15.011], [0.761, 2.483, 15.018], [-2.85, 3.352, 15.006], [-0.525, 4.697, 15.018], [-1.743, 6.959, 15.012], [-1.043, 2.917, 16.778], [2.588, 2.051, 16.782], [0.019, 6.494, 16.782], [0.275, 0.72, 17.592], [-2.289, 5.158, 17.591], [1.27, 4.254, 17.591], [-1.022, 2.93, 19.654], [2.576, 2.048, 19.654], [0.014, 6.49, 19.652], [0.268, 0.713, 20.462], [-2.293, 5.157, 20.462], [1.285, 4.264, 20.462], [3.077, 3.82, 22.23], [-4.089, 5.592, 22.236], [-0.505, 4.72, 22.238], [0.771, 2.486, 22.232], [-1.774, 6.93, 22.238], [-2.818, 3.384, 22.235], [-1.028, 2.941, 24.016], [2.576, 2.032, 24.015], [0.015, 6.489, 24.042]]}, "structure_relaxed_in_r2scan": {"lattice_angstrom": [[4.615, 2.664, 0.0], [-6.153, 5.329, 0.0], [0.458, -2.144, 39.83]], "species": ["Zr", "Zr", "Zr", "Zr", "Zr", "Zr", "C", "Si", "Si", "Si", "Si", "Si", "Si", "Si", "C", "C", "C", "C", "C", "Si", "Si", "Si", "Si", "Si", "C", "C", "C", "C", "C", "Si", "Si", "Si", "Si", "Si", "C", "C", "C", "C", "C", "Si", "Si", "Si", "Si", "Si", "C", "C", "C", "C", "C", "Si", "Si", "Si", "Si", "Si", "C", "C", "C", "C", "C", "Si", "Si", "Si", "Si", "Si", "C", "C", "C", "C", "C", "Si", "Si", "Si", "Si", "Si", "C", "C", "C", "C", "C", "Si", "Si", "Si", "Si", "Si", "C", "C", "C", "C", "C", "Si", "Si", "Si", "Si", "Si", "C", "C", "C", "C", "C", "Zr", "Zr", "Zr", "Si", "Si", "Si", "V", "V", "V", "V", "V", "V", "Si", "Si", "Si", "Zr", "Zr", "Zr", "Zr", "Zr", "Zr", "Si", "Si", "Si", "V", "V", "V", "V", "V", "V", "Si", "Si", "Si"], "cartesian_positions_angstrom": [[-0.209, 2.848, -15.086], [-3.799, 3.734, -15.083], [3.379, 1.959, -14.99], [2.277, 3.992, -12.972], [-1.553, 5.314, -12.978], [1.191, 0.697, -12.888], [3.325, 1.928, -12.527], [-0.179, 2.984, -12.456], [-3.664, 3.699, -12.456], [3.15, 1.822, -10.613], [-4.57, 4.383, -10.365], [-0.03, 1.847, -10.363], [1.488, 4.474, -10.371], [-1.535, 4.384, -10.371], [-4.587, 6.236, -9.939], [-1.545, 6.219, -9.817], [3.073, 3.55, -9.814], [0.0, 3.577, -9.65], [-3.057, 3.544, -9.651], [-4.603, 6.226, -7.933], [-1.546, 6.216, -7.9], [3.071, 3.549, -7.898], [-3.072, 3.548, -7.808], [-0.004, 3.561, -7.808], [-6.142, 5.336, -7.296], [-3.081, 5.344, -7.259], [1.548, 2.655, -7.259], [-0.015, 5.341, -7.222], [-1.536, 2.647, -7.222], [-3.079, 5.341, -5.353], [-1.538, 2.656, -5.338], [-0.008, 5.335, -5.338], [0.008, 0.005, -5.37], [1.547, 2.657, -5.353], [1.537, 0.888, -4.725], [-3.076, 3.558, -4.724], [-1.542, 6.226, -4.725], [3.082, 3.546, -4.725], [0.005, 3.551, -4.724], [1.538, 0.888, -2.831], [-3.077, 3.553, -2.831], [-1.538, 6.217, -2.831], [3.077, 3.553, -2.831], [0.0, 3.553, -2.831], [0.0, 1.776, -2.204], [-4.615, 4.441, -2.204], [-3.077, 7.105, -2.204], [1.538, 4.441, -2.204], [-1.538, 4.441, -2.204], [0.0, 1.776, -0.317], [-4.615, 4.441, -0.317], [-3.077, 7.105, -0.317], [1.538, 4.441, -0.317], [-1.538, 4.441, -0.317], [-3.077, 5.329, 0.307], [-1.538, 2.664, 0.307], [0.0, 5.329, 0.307], [0.0, 0.0, 0.307], [1.538, 2.664, 0.307], [-3.077, 5.329, 2.2], [-1.538, 2.664, 2.2], [0.0, 5.329, 2.2], [0.0, 0.0, 2.2], [1.538, 2.664, 2.2], [0.0, 1.776, 2.831], [-4.615, 4.441, 2.831], [-3.077, 7.105, 2.831], [1.538, 4.441, 2.831], [-1.538, 4.441, 2.831], [0.006, 1.775, 4.724], [-4.615, 4.444, 4.722], [-3.074, 7.102, 4.722], [1.542, 4.442, 4.722], [-1.536, 4.445, 4.724], [1.544, 0.887, 5.353], [-3.078, 3.557, 5.338], [-1.535, 6.221, 5.352], [3.081, 3.548, 5.338], [0.004, 3.554, 5.344], [-3.081, 3.563, 7.226], [3.085, 3.54, 7.227], [0.003, 3.552, 7.234], [-1.535, 6.228, 7.253], [-4.602, 6.212, 7.254], [-1.553, 2.654, 7.804], [0.002, 5.334, 7.856], [1.547, 2.662, 7.857], [-3.056, 5.327, 7.879], [0.01, 0.015, 7.88], [-1.588, 2.634, 9.666], [-0.006, 5.28, 9.758], [1.497, 2.684, 9.761], [-3.025, 5.325, 9.807], [0.028, 0.043, 9.807], [-0.073, 3.51, 10.318], [-3.068, 3.522, 10.428], [-4.549, 6.214, 10.428], [3.061, 3.572, 10.431], [-1.508, 6.272, 10.433], [2.684, 2.027, 12.229], [0.035, 6.584, 12.244], [-1.168, 2.846, 12.289], [1.207, 4.22, 13.303], [-2.272, 5.145, 13.328], [0.276, 0.741, 13.324], [3.044, 3.803, 15.004], [-4.065, 5.618, 15.006], [0.744, 2.475, 15.023], [-2.854, 3.35, 15.014], [-0.536, 4.688, 15.025], [-1.755, 6.948, 15.012], [-1.052, 2.913, 16.774], [2.572, 2.045, 16.77], [0.006, 6.487, 16.771], [0.264, 0.712, 17.58], [-2.3, 5.152, 17.579], [1.26, 4.25, 17.579], [-1.036, 2.921, 19.635], [2.562, 2.042, 19.633], [0.006, 6.486, 19.629], [0.26, 0.707, 20.461], [-2.302, 5.152, 20.456], [1.273, 4.26, 20.463], [3.074, 3.818, 22.218], [-4.093, 5.582, 22.224], [-0.523, 4.712, 22.234], [0.766, 2.483, 22.225], [-1.789, 6.918, 22.232], [-2.833, 3.381, 22.227], [-1.039, 2.935, 23.984], [2.564, 2.028, 23.98], [-0.002, 6.481, 24.016]]}}], "notes_on_the_results": {"notes": ["the search could add or remove atoms at the chemical potentials given, as if from a reservoir, and the interface energy includes what that gained; had the two crystals been their only source, with pure elements left over, the same cells would give 2.53 J/m², or less if those elements reacted in turn"]}, "run_times": ["structure search with the learned potential PET-MAD (132 atoms): 904 s on 16 vCPUs (AMD EPYC).", "r²SCAN relaxation in our DFT code (132 atoms): 100 s on 16 vCPUs (AMD EPYC).", "r²SCAN single point in our DFT code (132 atoms): 386 s on 16 vCPUs (AMD EPYC)."]}